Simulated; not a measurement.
{"formula": "ScSb3S6", "space_group": "P2_1/m", "property": "band gap under pressure", "method": {"name": "r²SCAN+rVV10, from cells of slightly less and more volume with the shape and atoms relaxed, at 0 K", "program": "dft", "known_error": "In our tests of r²SCAN on nine mostly stiff crystals without moments, the gap's dE/d ln V was on average 1.0 eV from the measured one and its dE/dP 7 meV per GPa, though a soft crystal's error per GPa can be many times that."}, "notes": ["Its molecules, chains or layers are only weakly bound to one another, so the modulus, and any slope per GPa, is rough.", "The slopes leave out spin–orbit coupling, which can change them.", "The remaining notes are on the crystal's structure and ground state.", "Without spin–orbit coupling, a narrow gap in r²SCAN+rVV10 of a compound of Sb, Te, Hg or Tl can be too wide as well as too narrow."], "values": {"gap_slope_with_pressure_meV_per_GPa": -80.7, "gap_slope_with_log_volume_eV": 2.58, "least_direct_gap_slope_with_log_volume_eV": 2.58, "hydrostatic_bulk_modulus_GPa": 32.0}, "structure": {"cell": {"a": 10.998, "b": 3.721, "c": 11.532, "beta": 97.74}, "sites": [["Sc", "2e", 0.1814, 0.25, 0.0227], ["Sb", "2e", 0.3367, 0.25, 0.4043], ["Sb", "2e", 0.5734, 0.25, 0.1648], ["Sb", "2e", 0.9869, 0.25, 0.7122], ["S", "2e", 0.1138, 0.25, 0.4342], ["S", "2e", 0.2728, 0.25, 0.7954], ["S", "2e", 0.6306, 0.25, 0.4496], ["S", "2e", 0.6298, 0.25, 0.9667], ["S", "2e", 0.7981, 0.25, 0.8036], ["S", "2e", 0.9544, 0.25, 0.1003]], "relaxed_in": "r²SCAN+rVV10", "starting_structure": "a calculated one from the Alexandria database"}, "ground_state": {"method": "r²SCAN+rVV10", "program": "dft", "energy_above_hull_meV_per_atom": 50, "band_gap_eV": 0.96, "band_gap_with_spin_orbit_eV": 0.94, "magnetic_order": "none"}, "notes_on_the_results": {"notes": ["With 2% less and more volume (steps of 0.02 in ln V), and the shape and atoms relaxed, the pressure changes by +0.71 and −0.57 GPa, which is a bulk modulus of 32.0 GPa. Each 1% of volume changes a by 0.34%, b by 0.11% and c by 0.57%, and the angles too.", "The r²SCAN+rVV10 gap changes by −51 meV when squeezed and by +52 meV when stretched, so dE/d ln V is 2.58 eV and dE/dP is −80.7 meV per GPa.", "The gap stays direct, so the least direct gap has nearly the same slope."]}, "run_times": {"this_property": ["r²SCAN+rVV10 relaxation in a fixed cell, 9 runs (20 atoms, 90 k-points): from 17 s (1 step) to 51 s (7 steps) on 16 vCPUs (AMD EPYC), summing to 5.3 min.", "r²SCAN+rVV10 single point with band energies, 3 runs (20 atoms, bands at 29 k-points): from 11 s (24 k-points) to 12 s (56 k-points) on 16 vCPUs (AMD EPYC), summing to 35 s.", "Together these used 94 vCPU-minutes."]}}